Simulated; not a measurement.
{"formula": "BaCu2GeS4", "space_group": "P3_121", "property": "a calculation that gave no result", "of": "a U for most anions' p and metals' d shells, and the gap", "method": {"name": "ACBN0, starting from the crystal as relaxed in r²SCAN", "program": "Octopus 16.4", "in_general": "ACBN0 gives most anions' p shells and most metals' filled or filling d shells a U, from their Hartree–Fock energy, self-consistently in PBEsol without spin–orbit coupling. Its orbitals aren't orthogonalised, which can change gaps by 1 eV. A magnet starts from its ground state's order, and its orbitals' states aren't searched. On 67 crystals, four magnetic, our tests missed measured gaps by 0.5 eV on average, and by up to 2.4. Our own scripts read the gaps from them."}, "notes": ["Its times may leave out other runs that it had begun."], "structure": {"cell": {"a": 6.229, "c": 15.446}, "sites": [["Ba", "3a", 0.4318, 0, "1/3"], ["Cu", "6c", 0.0684, 0.4218, 0.4221], ["Ge", "3b", 0.2886, 0, "5/6"], ["S", "6c", 0.0461, 0.5306, 0.0528], ["S", "6c", 0.0944, 0.7632, 0.498]], "relaxed_in": "r²SCAN", "starting_structure": "a measured one from the Crystallography Open Database"}, "notes_on_the_results": {"notes": ["The calculation was stopped at our limit on time or memory, which doesn't show that ACBN0 fails here."], "on_the_method": {"caveats": ["It was published in P3₁, but has P3₁21 within 0.1 Å."]}}, "run_times": {"this_calculation": ["Octopus, PBEsol ACBN0 self-consistent DFT+U ground state, unfinished (24 atoms, 32 k-points, 38×38×92 real-space grid): 11 min on 32 vCPUs (Intel Xeon)."]}}